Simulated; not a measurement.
{"formula": "CeZnIn", "space_group": "P6_3/mmc", "property": "surface energy and work function", "of": {"face": "(1 0 -1 2)", "termination": "ZnIn, with 2 Ce at 0.47 Å beneath it as cut"}, "method": {"name": "r²SCAN on a slab", "program": "dft"}, "notes": ["The cut breaks 11.3 Ce–In (3.34 Å), 11.3 Ce–Zn (3.34 Å), 3.8 Ce–Ce (3.84 Å) and 3.8 Zn–In (2.74 Å) bonds per nm², for the two new faces together.", "The slab is bare and stoichiometric. A learned potential (PET-OMat) chose its cut and starting positions, from which r²SCAN relaxed it, with its middle held.", "The remaining notes are on the crystal's structure and ground state.", "A real form can lie above another if it is made at high pressure or temperature. DFT can also misrank two forms, as r²SCAN puts rutile above anatase, and hcp Co above bcc.", "r²SCAN leaves the 4f electron of trivalent Ce at the Fermi level, which can make an insulator a metal. A partly filled 4f shell has several states in r²SCAN, and a calculation can end in one that is up to 0.1 eV per atom above the lowest.", "r²SCAN can give a metal moments that are too large, or that the real one lacks, and can choose the wrong order."], "caution": "Some of these results are doubtful; see the notes after them.", "structure": {"cell": {"a": 4.74, "c": 7.672}, "sites": [["Ce", "2a", 0, 0, 0], ["Zn", "2c", "1/3", "2/3", 0.25], ["In", "2d", "1/3", "2/3", 0.75]], "relaxed_in": "r²SCAN", "starting_structure": "a calculated one from the Materials Project", "slab": {"atoms": 24, "thickness_A": 11.2, "surface_cell": {"a": 4.74, "b": 11.24, "gamma": 90.0}}}, "values": {"surface_energy_J_per_m2": null, "work_function_eV": null}, "ground_state": {"method": "r²SCAN", "program": "dft", "energy_above_hull_meV_per_atom": 37, "magnetic_order": "antiferromagnetic"}, "notes_on_the_results": {"notes": ["Those differ slightly, which adds to the error of any difference between the runs, and can by itself fail a check.", "The slab, or the cell that it's set against, may not have kept the crystal's state of spins and orbitals. So its figures are unreliable, and none is given as a value.", "The remaining notes are on the crystal's structure and ground state.", "The crystal lies 37 meV per atom above another structure of this formula, one from OQMD in space group P6_3mc."], "on_the_method": {"known_error": "None applies, since it gives no value."}}, "run_times": {"this_property": ["The learned potential PET-OMat, first guess at the structure, which DFT may not use (12 atoms): 8 s on 4 vCPUs (Intel Xeon).", "The learned potential PET-OMat, screening and relaxations of candidate slabs, 3 runs (at most 96 atoms): from 66 s (1 face) to 5.5 min (13 faces) on 16 vCPUs (AMD EPYC), summing to 7.8 min.", "r²SCAN relaxation in a fixed cell, with its SCF unconverged, 6 runs (spin-polarised, cell with vacuum): from 12 min (24 atoms, 40 k-points) to 1.9 h (48 atoms, 24 k-points) on 16 vCPUs (AMD EPYC), summing to 4.4 h.", "r²SCAN relaxation in a fixed cell, 4 runs (24 atoms, spin-polarised, cell with vacuum): from 45 min (40 k-points, 4 steps) to 99 min (40 k-points, 7 steps) on 32 vCPUs (AMD EPYC), summing to 4.5 h.", "r²SCAN single point, with its SCF unconverged, 4 runs (24 atoms, spin-polarised, cell with vacuum): from 32 min (60 k-points) to 56 min (96 k-points) on 16 vCPUs (AMD EPYC), summing to 2.8 h.", "r²SCAN single point, 4 runs (24 atoms, spin-polarised, cell with vacuum): from 41 min (96 k-points) to 2.3 h (84 k-points) on 32 vCPUs, summing to 5.5 h.", "r²SCAN single point, 3 runs (12 atoms, spin-polarised): from 37 s (756 k-points) to 62 s (720 k-points) on 16 vCPUs (AMD EPYC), summing to 2.4 min.", "r²SCAN relaxation in a fixed cell, out of memory (48 atoms, 24 k-points, spin-polarised, cell with vacuum): 3 s on 32 vCPUs (AMD EPYC).", "Together these used 438 vCPU-hours.", "These runs were for 5 cuts of its faces together."]}}